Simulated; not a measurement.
{"formula": "V2MnIr", "space_group": "F-43m", "property": "Bader charges", "method": {"name": "r²SCAN, with Bader's analysis of the density", "program": "our DFT code", "known_error": "In our tests on over 100 crystals, our DFT code's and VASP's mean charges of an element differed by 0.01 e in the median, and by about 0.3 e at most, in perchlorates, where our DFT code's match a calculation with all the electrons."}, "notes": ["Sites are numbered by element in the order of the structure's list, and are given only where an element's atoms differ by 0.05 e or more.", "A Bader charge is not an oxidation state: in a salt it's usually smaller, and in an alloy it also counts how the atoms share the space.", "Our own script averages the atoms' charges, and gives any maximum of the density on a bond between two like atoms of a non-metal or metalloid to those atoms.", "Electrons between the atoms, as in an electride, count as an atom's unless the density has a maximum there.", "The values leave out spin–orbit coupling.", "The remaining notes are on the crystal's structure and ground state.", "r²SCAN can give a metal moments that are too large, or that the real one lacks, and can choose the wrong order.", "r²SCAN's large moments on V made several metals' volumes over 5% too large in our tests."], "structure": {"cell": {"a": 6.022}, "sites": [["V", "4a", 0, 0, 0], ["V", "4c", 0.25, 0.25, 0.25], ["Mn", "4b", 0.5, 0.5, 0.5], ["Ir", "4d", 0.75, 0.75, 0.75]], "relaxed_in": "r²SCAN", "starting_structure": "a calculated one from the Open Quantum Materials Database"}, "values": {"mean_charges_e": {"V": 0.85, "Mn": 0.4, "Ir": -2.09}, "charges_of_unlike_sites_e": {"V1": 0.97, "V2": 0.73}, "mean_basin_volumes_Å3": {"V": 10.6, "Mn": 11.2, "Ir": 22.2}}, "ground_state": {"method": "r²SCAN", "program": "our DFT code", "energy_above_hull_meV_per_atom": 0, "magnetic_order": "ferrimagnetic"}, "run_times": {"this_property": ["Our DFT code, r²SCAN single point with Bader charges (4 atoms, 16×16×16 k-mesh, spin-polarised): 62 s on 4 vCPUs (Intel Xeon)."]}}